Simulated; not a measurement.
{"formula": "LaVO4", "space_group": "I4_1/amd", "property": "a calculation that gave no result", "of": {"calculation": "a search for hops in a learned potential", "settings": {"ion": "O", "by": "vacancy"}}, "method": {"name": "a search for hops in a learned potential, for the crystal as relaxed in r²SCAN", "program": "UPET 0.3.1, and the DFT code"}, "notes": ["The remaining notes are on the crystal's structure and ground state.", "In our tests on thirteen oxides of pentavalent V, the gap in r²SCAN was from 13% narrower than the measured one to 30% wider, and more often wider."], "structure": {"origin_choice": 2, "cell": {"a": 7.468, "c": 6.542}, "sites": [["La", "4a", 0, 0.75, 0.125], ["V", "4b", 0, 0.25, 0.375], ["O", "16h", 0, 0.0731, 0.2087]], "relaxed_in": "r²SCAN", "starting_structure": "a calculated one from the Materials Project"}, "ground_state": {"method": "r²SCAN", "program": "dft", "energy_above_hull_meV_per_atom": 0, "magnetic_order": "none"}, "notes_on_the_results": {"notes": ["No barrier is given for O by vacancies, since the search in the learned potential failed to reach the saddle of a hop that may decide the barrier, and a second search, in PET-OMat, gave no sound path either. So DFT had no sound path to calculate. The search ran in the learned potential PET-MAD, in a supercell of 48 atoms that repeats every 9.9 Å, with the crystal's lattice held. The vacancy and its saddles were then relaxed again in a cell of 288 atoms (16.8 Å), whose energies are given. The potential has no notion of charge. Energies are counted from the vacancy's lowest form. The lowest hops are one of 3.77 Å in the ac plane, with its saddle at 0.37 eV (1.56 in the smaller cell); one of 3.96 Å in the bc plane, at 0.61 eV (1.98 in the smaller cell); one of 2.64 Å along a, at 0.68 eV (1.13 in the smaller cell); one of 2.87 Å along ⟨112⟩, at 0.91 eV; one of 2.94 Å in the bc plane, at 2.10 eV. Of 7 candidate hops, 5 were followed to a saddle. As the potential relaxes them, without DFT, the hops that it followed to a saddle cross the crystal along a, or along a like direction in a separate row at 0.37 eV, which fails a check and may be far off. That figure doesn't count as a value. Halfway along, and roughly relaxed by the potential in the smaller cell, one hop whose saddle wasn't reached lies at 0.97 eV. The search broke down there, so that is no result. Its band had its highest image at 6.98 eV when given up, which is no result either. The search was then repeated with PET-OMat as the potential. As the potential relaxes them, without DFT, the hops that it followed to a saddle cross the crystal along a, or along a like direction in a separate row at 1.13 eV, which fails a check and may be far off. That figure doesn't count as a value. Halfway along, and roughly relaxed by the potential in the smaller cell, one hop whose saddle wasn't reached lies at 0.55 eV (though its saddle is probably over 0.72). The search broke down there, so that is no result. Its band had its highest image at 0.99 eV when given up, which is no result either. Every barrier, place, length and energy here, but the perfect crystal's, comes from structures that the learned potential relaxed and DFT didn't. Fixed settings of the search for hops, unless a run says otherwise: BFGS relaxes the defect's forms to 0.015 eV/Å or for 150 steps, whichever comes first. A band starts with 5 to 9 images between its ends, and has springs of 1 eV/Å² and the improved tangent. FIRE moves it to 0.3 eV/Å or for 25 steps, and then, with its top image climbing and looser limits for the others, to 0.04 eV/Å or for 80 steps. A band that passes a resting place is split there. A top image that hasn't settled is then moved on its own, by BFGS. A hop is given up if its ends relax to other places, if over 0.12 eV/Å is left on its top image, or if an atom jumps over 2.2 Å between images. In a larger cell BFGS relaxes each form and saddle to 0.01 eV/Å or for 110 steps, with a saddle kept from moving along its band. Any band still running 120 minutes into the search is stopped, and so is any relaxation at 180 minutes. Within one search, any second potential only recalculates the energies, with no atom moved, and its figures aren't given here."]}, "run_times": {"this_calculation": ["The learned potential PET-MAD, relaxations and nudged elastic bands for a vacancy's hops (47 atoms, at least 5 paths, minima and saddles relaxed again with 287 atoms): 11 min on 16 vCPUs (AMD EPYC).", "The learned potential PET-OMat, relaxations and nudged elastic bands for a vacancy's hops (47 atoms, at least 3 paths, minima and saddles relaxed again with 287 atoms): 8.8 min on 16 vCPUs (AMD EPYC).", "Together these used 5.3 vCPU-hours."]}}